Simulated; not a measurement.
{"formula": "SrCaMgAs2", "space_group": "Cmc2_1", "property": "vacancy", "of": {"defect": "Ca vacancy", "charge": 0}, "method": {"name": "r²SCAN+rVV10 supercell, relaxed in a fixed cell", "program": "dft", "known_error": "In 25 pure metals the vacancy's energy was 0.3 eV from the measured one on average and up to 1.1 eV off, and five vacancies other than O's in compounds with a gap were 0.2 to 1.1 eV too low; no alloy or metallic compound was checked, and of magnetic compounds only two oxides, whose O vacancies were 0.3 and 0.9 eV too high."}, "notes": ["It is in a supercell of 60 atoms that repeats every 12.9 Å.", "In the compound the chemical potential of Ca is at most its element's, and wherever it is lower, the vacancy costs less by as much.", "This functional tends to spread holes that may really be localised, with a distortion and a deep level, and no starting structure was made to localise a single one.", "Only the neutral defect was calculated, though in a crystal with a gap a charged one may cost less.", "The remaining notes are on the crystal's structure and ground state.", "The gap in r²SCAN+rVV10 is typically 20 to 30% too narrow, by our tests."], "caution": "Some of these results are doubtful; see the notes after them.", "values": {"formation_energy_with_its_atom_put_in_its_element_eV": 4.0, "the_same_with_no_atom_moved_eV": 4.72, "element_as": "fcc Ca (space group Fm-3m)", "change_of_net_moment_muB": 0.0}, "structure": {"cell": {"a": 4.376, "b": 16.999, "c": 7.066}, "sites": [["Sr", "4a", 0, 0.1994, 0], ["Ca", "4a", 0, 0.0282, 0.309], ["Mg", "4a", 0, 0.404, 0.1455], ["As", "4a", 0, 0.1695, 0.5476], ["As", "4a", 0, 0.4419, 0.519]], "relaxed_in": "r²SCAN+rVV10", "starting_structure": "a calculated one, made by putting other elements into a structure from the Materials Project or the Crystallography Open Database and relaxing it with the learned potential PET-OMat"}, "ground_state": {"method": "r²SCAN+rVV10", "program": "dft", "energy_above_hull_meV_per_atom": 0, "magnetic_order": "none"}, "notes_on_the_results": {"notes": ["Relaxing moves the nearest atoms: 5 As by 0.08 Å outwards on average; 4 Mg by 0.23 Å inwards on average. The only distance that shortens by 0.4 Å or more, to under 3.6 Å, is As–Sr, from 3.90 to 3.41 Å.", "The crystal's gap in r²SCAN+rVV10 is 1.27 eV, and the vacancy leaves 2.0 holes in the valence band or near it. Electrons or holes crowd the band of so small a cell, and an estimate of that, 0.40 eV, has been taken off the energy. Even so, the vacancy's energy can lie 0.5 eV from a lone one's.", "A learned potential (PET-OMat) gave DFT its first guess, and found no other low minimum by pushing the atoms around this vacancy. From the undistorted crystal, DFT reached the same energy. Four further starting structures for DFT had a new bond between two of the vacancy's anions. Those gave no clearly lower form."]}, "run_times": {"this_property": ["The learned potential PET-OMat, relaxations of a supercell with a vacancy (59 atoms, 1 defect position): 44 s on 16 vCPUs (AMD EPYC).", "r²SCAN+rVV10 relaxation in a fixed cell, 7 runs (4 k-points): from 22 s (59 atoms, 5 steps) to 47 s (59 atoms, 9 steps) on 16 vCPUs, summing to 4.0 min.", "r²SCAN+rVV10 single point, 14 runs (59 atoms): from 18 s (4 k-points) to 67 s (4 k-points, spin-polarised) on 16 vCPUs, summing to 7.4 min.", "r²SCAN+rVV10 single point, 2 runs (10 atoms): 10 s (24 k-points) and 18 s (96 k-points) on 4 vCPUs (Intel Xeon).", "Together these used 3.3 vCPU-hours.", "Its runs, timed or not, include those on the perfect crystal, but not any shared ones behind its element's energy."]}}